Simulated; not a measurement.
{"formula": "Rb3CaSn2Br9", "space_group": "P-3m1", "property": "spin–orbit splittings at the band edges", "method": {"name": "r²SCAN with spin–orbit coupling", "program": "dft", "known_error": "In our tests on 11 semiconductors with no atom heavier than tellurium, r²SCAN's split-off energies were typically 5% under the measured ones (in Carrier and Wei, arXiv:cond-mat/0403409), while its gaps are usually too narrow, and its spin splittings have had only one test against measurement (Sakano et al., arXiv:1205.3005)."}, "notes": ["The bands, and so the gap, were made self-consistent with spin–orbit coupling, with no atom moved.", "The crystal has an inversion, which with time reversal keeps every level twofold, so no band's spins are split.", "The remaining notes are on the crystal's structure and ground state.", "The gap of a halide in r²SCAN+rVV10 is typically 25 to 35% too narrow, by our tests.", "With spin–orbit coupling a gap in r²SCAN+rVV10 is usually too narrow, so it needn't be nearer the real one than the gap without."], "structure": {"cell": {"a": 8.095, "c": 9.962}, "sites": [["Rb", "1a", 0, 0, 0], ["Rb", "2d", "1/3", "2/3", 0.3521], ["Ca", "1b", 0, 0, 0.5], ["Sn", "2d", "1/3", "2/3", 0.8336], ["Br", "3e", 0.5, 0, 0], ["Br", "6i", 0.165, 0.835, 0.6622]], "relaxed_in": "r²SCAN+rVV10", "starting_structure": "a calculated one from the Alexandria database"}, "values": {"r²SCAN_gap_without_the_coupling_eV": 2.27, "r²SCAN_gap_with_the_coupling_eV": 2.11, "valence_top_at": "Γ", "conduction_bottom_at": "Γ", "valence_spin_splitting_meV": 0, "valence_spin_splitting_coefficient_α_eV_Å": 0, "conduction_split_off_energy_eV": 0.42, "conduction_spin_splitting_meV": 0, "conduction_spin_splitting_coefficient_α_eV_Å": 0}, "ground_state": {"method": "r²SCAN+rVV10", "program": "dft", "energy_above_hull_meV_per_atom": 72, "magnetic_order": "none"}, "notes_on_the_results": {"notes": ["Without the coupling, the conduction edge at Γ has three levels within 273 meV. With it, the second pair of levels there lies 415 meV higher than the first, and the third 562 meV higher. That fits one threefold level which the crystal field has split, with a split-off energy of 423 meV, though the levels' orbitals weren't examined.", "Without the coupling, the valence edge isn't a threefold level that lies clear of the other bands, so it gets no split-off energy."]}, "run_times": {"this_property": ["r²SCAN single point, 2 runs (15 atoms): 13 s (18 k-points) and 27 s (100 k-points) on 4 vCPUs (Intel Xeon).", "r²SCAN single point with band energies (15 atoms, 18 k-points, bands at 50 k-points): 25 s on 16 vCPUs (Intel Xeon).", "r²SCAN single point with band energies (15 atoms, 18 k-points, bands at 4 k-points): 17 s on 4 vCPUs (Intel Xeon).", "r²SCAN+SOC single point with band energies (15 atoms, 18 k-points, with a search for the band edges over many further k-points): 18 s on 16 vCPUs (Intel Xeon).", "Together these used 15 vCPU-minutes."]}}